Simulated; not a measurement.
{"material": "amorphous Ti₇₂Si₂₈ oxide", "nominal_atomic_percent": {"O": 66.67, "Si": 9.33, "Ti": 24.0}, "how_its_cells_were_made": "The learned potential PET-MAD-S 1.6 cooled 6 melts of about 100 atoms (starting temperature 3200 to 3700 K) at 71 to 81 K/ps, with its pressure corrected to DFT's, to 45% of their starting temperature, and then to 300 K in a few ps. VASP, in r²SCAN+rVV10 without spin, then relaxed each glass's atoms and volume at 0 K. Springs kept the hot anions from pairing. So fast a quench leaves more disorder than a real glass has, and the composition may really crystallise or unmix.", "cell": "Number 2 of 6. One cell's values scatter about the glass's.", "atoms_in_the_cell": {"O": 68, "Si": 10, "Ti": 24}, "structure": {"method": "A learned potential's quench, last relaxed in r²SCAN+rVV10 by our DFT code.", "cubic_cell_side_angstrom": 10.827, "positions_angstrom": {"O": [[4.61, 9.49, 5.31], [9.49, 3.62, 2.68], [9.1, 1.86, 0.7], [10.2, 5.98, 3.48], [9.21, 6.96, 0.83], [5.55, 3.88, 6.6], [6.71, 3.12, 4.35], [1.46, 8.08, 2.9], [3.1, 7.02, 4.9], [5.89, 0.14, 1.95], [1.71, 1.3, 9.78], [2.79, 9.41, 10.16], [0.89, 10.42, 3.97], [6.31, 0.51, 4.58], [7.04, 8.15, 3.62], [0.26, 6.54, 9.7], [4.31, 7.51, 2.43], [7.86, 2.03, 6.39], [10.65, 2.46, 7.44], [8.6, 10.28, 1.73], [10.53, 3.43, 9.95], [3.4, 8.28, 7.69], [9.94, 0.59, 9.37], [9.99, 10.66, 6.56], [8.62, 9.35, 10.13], [9.75, 7.97, 8.01], [9.76, 8.62, 3.62], [0.14, 4.95, 1.3], [0.14, 0.55, 1.58], [2.24, 6.86, 0.79], [3.3, 4.0, 5.42], [4.28, 1.25, 5.99], [8.05, 6.87, 9.37], [5.26, 6.59, 9.45], [1.24, 9.65, 8.1], [5.84, 4.03, 9.27], [0.68, 8.32, 5.52], [8.27, 4.29, 0.22], [8.7, 1.32, 3.92], [5.61, 6.95, 6.59], [0.09, 4.01, 5.16], [3.52, 0.49, 3.73], [3.68, 5.33, 7.72], [2.13, 4.11, 10.04], [2.43, 10.21, 1.6], [8.25, 2.6, 8.96], [0.13, 9.04, 0.2], [3.17, 2.64, 7.83], [2.61, 1.89, 1.45], [4.34, 3.0, 3.27], [6.53, 8.39, 1.18], [7.34, 5.09, 7.61], [6.31, 2.6, 0.95], [4.24, 4.37, 0.84], [1.45, 4.27, 7.4], [7.07, 0.48, 10.42], [4.55, 0.98, 10.65], [6.15, 9.03, 9.35], [0.76, 2.34, 3.22], [7.82, 5.87, 2.95], [2.19, 4.92, 2.92], [8.53, 6.97, 5.78], [3.59, 0.04, 8.21], [5.67, 1.66, 8.16], [5.28, 5.56, 3.75], [9.9, 5.07, 7.37], [7.77, 10.67, 7.96], [6.35, 5.97, 0.89]], "Si": [[5.97, 1.06, 0.62], [7.34, 10.1, 9.38], [4.69, 0.22, 4.83], [2.78, 9.51, 8.51], [0.48, 8.86, 4.0], [7.4, 1.74, 4.81], [9.02, 3.01, 10.34], [3.03, 4.07, 6.97], [4.2, 1.38, 7.58], [0.0, 3.92, 6.74]], "Ti": [[9.85, 1.81, 2.57], [1.21, 2.88, 9.07], [2.87, 6.76, 3.16], [8.66, 6.32, 7.49], [0.28, 4.39, 3.39], [1.88, 0.71, 2.94], [3.24, 3.54, 2.06], [6.53, 7.46, 10.29], [8.74, 7.15, 4.04], [7.09, 9.65, 2.36], [9.75, 10.78, 0.29], [5.1, 3.99, 4.66], [6.07, 6.81, 2.57], [9.2, 1.0, 7.73], [5.46, 5.63, 7.89], [1.23, 5.52, 10.8], [2.86, 0.56, 0.13], [6.77, 3.07, 7.76], [4.19, 7.92, 6.1], [9.06, 5.34, 1.63], [9.7, 7.72, 10.05], [1.77, 8.64, 0.82], [5.96, 4.23, 0.21], [10.76, 9.11, 7.0]]}}, "density": {"method": "The volume that VASP's r²SCAN+rVV10 gave after the learned potential's quench.", "known_error": "It was 4% from the measured density (root mean square) in 45 oxide glasses and dense films.", "g_per_cm3": 3.29}, "thermal_conductivity": {"method": "Calculated by the harmonic theory of Allen and Feldman, in r²SCAN+rVV10 without spin, by our plane-wave PAW DFT code. That relaxed the cell's atoms again at its volume, to 0.003 eV/Å, and found its force constants by perturbation theory, at 500 eV and Γ. They were interpolated to 4×4×4 wavevectors, with the long-ranged forces of the Born charges. A mode's diffusivity sums its couplings to the others by the heat flux, and we gave that sum's delta function a Gaussian's standard deviation of 1.3 meV, which is four spacings of the lower half of the modes. The modes have Bose–Einstein statistics, and the structure is frozen at every temperature. Anharmonicity, the long free paths of sound waves, any electrons' heat and a film's interfaces are left out.", "known_error": "It usually reads low, and it failed its check on films. For about 55 bulk oxide glasses at room temperature, it gave a median 0.8 of the measured value, and 0.65 to 1.1 for eight in ten. About a quarter of those were measured as diffusivities, which we multiplied by our own heat capacities. For 19 oxide and nitride films the median was 0.8 too, but that range was 0.5 to 1.6, and it predicted the changes between one laboratory's films no better than assuming none. In–Zn and In–Ga–Zn oxides read 0.45 to 0.75, and no oxide of Hf or Zr could be checked. Other temperatures are nearly unchecked, and the cold values can be much lower still, as Si₃N₄'s was at 100 K.", "at_300_k_w_per_m_k": 1.01, "along_x_y_and_z_at_300_k_w_per_m_k": [0.963, 1.04, 1.02], "by_temperature_w_per_m_k": {"100 K": 0.475, "150 K": 0.673, "200 K": 0.819, "250 K": 0.926, "300 K": 1.01, "400 K": 1.12, "500 K": 1.18, "600 K": 1.22}}, "dielectric_response": {"method": "Perturbation theory in r²SCAN+rVV10 by our DFT code, on a shifted 2×2×2 mesh, with the ions' part from the harmonic modes at Γ. One soft mode can dominate that part in a cell.", "known_error": "These weren't themselves checked against measurements. In 356 oxide cells both constants were a median 2% above those of a method in VASP, whose static constant erred by about 25% against measured oxides. That one was 1.6 to 1.8 times too high for five of nine films with much La or Zr, and only 0.4 to 0.6 of the four highest measured constants, those of Nb₂O₅, SrTa₂O₆, LaLuO₃ and a bismuth borate.", "electronic_dielectric_constant": 4.15, "static_dielectric_constant": 16.7, "mean_born_charges_e": {"O": -2.3, "Si": 3.99, "Ti": 4.85}}, "run_times": ["r²SCAN+rVV10 relaxation, perturbation theory with a field and Allen–Feldman sums in our DFT code (102 atoms): 519 s on 16 vCPUs (AMD EPYC)."]}